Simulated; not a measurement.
{"series": "the O vacancy in a stack of HfO₂/SiO₂ on Si(110), by its depth at interface 2, the first interface of SiO₂ with HfO₂", "what_changes": "its depth, and with it the local bonds and strain, and the potential of any built-in field, which in a glass is an accident of this small cell", "about": "These values are gathered from the members' own records, and the series may have further members that aren't given here. A pair of members is compared in the methods that have both. The methods disagree on it if two put it in opposite orders, each by more than any stated margin, and it's otherwise too close to tell if one is within that margin. Signs are counted likewise. A percentage is null where the mean size is within the margin. Agreement between methods doesn't show that they're right.", "quantities": [{"quantity": "the level +2/+1, in eV over the valence edge of Si", "methods_and_checks": ["Plane-wave PAW DFT, with waves that fade out about a cutoff of 510 eV and end at 561, the one k-point (¼, ¼, ¼) and 0.01 eV of Gaussian smearing. The meta-GGA r²SCAN and the screened hybrid HSE06 each relaxed all the atoms, at a fixed lattice. Each cell is a periodic stack of 200 to 350 atoms or so, and a charge's images are corrected for in a model of layered dielectrics. Each charge has the lowest form that a search found near that site with the charge kept at the defect. Where a level lies outside the stack's gap, one of its charges is only metastable, and may lie several eV over a form that gives its carrier to the bands. A layer's band edges are calculated apart, in the same functional on a k-mesh, and lined up by the potential at its inner atoms. They are the bulk material's, and lack a thin layer's confinement, though a monolayer's are those of the lone sheet. A crystal's have r²SCAN's shift from spin–orbit coupling, which nothing else has, and a glass's lie in the tails of its bands. Against 10 measured levels of dangling bonds at Si and SiC under SiO₂, HSE06 was 0.58 eV off on average (28% of the gap). That failed our check, as it did no better between like cases than predicting no change. On Si its +1/0 levels were on average 0.31 eV too low (28%), and its 0/−1 levels 0.13 eV too high (12%). On SiC those of a C adatom over a second-layer C, which may not be the measured centre, were 2.01 eV too high (62%). Against 46 measured levels of main-group defects in bulk crystals, placed in the middle of such stacks' channels, HSE06 gave a value for 43, and was 0.13 eV off on average (7% of the gap). That missed our marks, but beat predicting no change between like cases. Against 24 measured levels of transition metals placed likewise, HSE06 was 0.18 eV off on average (13% of the gap). That passed our check. Against 9 measured levels in insulators, which are less surely assigned, HSE06 gave a value for 7, and was 0.54 eV off on average (8% of the insulator's calculated gap), mostly too low. That missed our marks, but beat predicting no change between like cases. Against 36 measured valence offsets at insulators, HSE06 was 0.73 eV off on average (36% of their size), mostly too low. That missed our marks, but beat predicting no change between like cases. HSE06's isotropic hyperfine couplings were a median of 22% from 9 measured ones. That missed our marks, but beat predicting no change between like cases. No vacancy was annealed. An ionic glass can close up around an ionised one, so charge +2 may reach lower forms, which would raise its levels. In two bulk cells of amorphous IGZO, anneals gained 0.5 to 0.9 eV, though much of that may have been the glass's own ageing."], "members": [{"member": "2.5 Å into the amorphous SiO₂ from interface 1, the upper (110) face of Si under SiO₂ (at O189, which was bonded to two Si)", "note": "In HSE06 these two charges are never the lowest together. A cell of twice the area moves HSE06's energy of charge +2 by +0.63 eV, so the values aren't converged to better than that. In a cell of twice the area, charge +1 relaxed to other bonds, which is part of its change there.", "HSE06": 1.33, "HISS": 1.58, "r²SCAN": 1.0}, {"member": "2.2 Å into the amorphous SiO₂ from interface 2, the first interface of SiO₂ with HfO₂ (at O163, which was bonded to one Hf and one Si)", "HSE06": -0.96, "HISS": -0.96, "TASK": -1.27, "r²SCAN": -1.25}, {"member": "1.6 Å into the amorphous SiO₂ from interface 2, the first interface of SiO₂ with HfO₂ (at O164, which was bonded to two Si)", "note": "In HSE06 these two charges are never the lowest together. A cell of twice the area moves HSE06's energy of charge +2 by -0.17 eV and +1 by -0.38 eV, so the values aren't converged to better than that. In a cell of twice the area, charge +2 relaxed to other bonds, which is part of its change there.", "HSE06": 0.51, "HISS": 0.61, "TASK": -0.01, "r²SCAN": 0.16}, {"member": "1.0 Å into the amorphous SiO₂ from interface 2, the first interface of SiO₂ with HfO₂ (at O122, which was bonded to two Hf and one Si)", "note": "In HSE06 these two charges are never the lowest together. In HSE06 these atoms have left their sites in the clean stack, by up to 1.7 Å: in charge +2, Si206. The energies and levels of such a charge include that rearrangement.", "HSE06": 0.31, "HISS": 0.41, "r²SCAN": -0.06}, {"member": "0.6 Å into the amorphous SiO₂ from interface 2, the first interface of SiO₂ with HfO₂ (at O286, which was bonded to two Hf and one Si)", "note": "In HSE06 these two charges are never the lowest together. In a cell of twice the area, charge +2 and +1 relaxed to other bonds, which is part of its change there."}, {"member": "0.3 Å into the amorphous SiO₂ from interface 2, the first interface of SiO₂ with HfO₂ (at O284, which was bonded to one Hf and one Si)", "note": "In HSE06 these two charges are never the lowest together. In HSE06 these atoms have left their sites in the clean stack, by up to 1.7 Å: in charge +2 and +1, O177. The energies and levels of such a charge include that rearrangement. A cell of twice the area moves HSE06's energy of charge +2 by +0.25 eV, so the values aren't converged to better than that.", "HSE06": 1.91, "HISS": 2.07, "TASK": 1.95, "r²SCAN": 1.63}, {"member": "0.1 Å into the amorphous HfO₂ from interface 2, the first interface of SiO₂ with HfO₂ (at O202, which was bonded to two Hf and one Si)", "note": "In r²SCAN charge +2 lies 2.34 eV lower, by its relaxation alone, once the defect has moved to a site nearby, which isn't counted here.", "HSE06": 0.42, "HISS": 0.53, "TASK": 0.16, "r²SCAN": 0.02}, {"member": "0.9 Å into the amorphous HfO₂ from interface 2, the first interface of SiO₂ with HfO₂ (at O219, which was bonded to three Hf)", "note": "In HSE06 these two charges are never the lowest together.", "HSE06": 0.7, "HISS": 0.82, "TASK": 0.59, "r²SCAN": 0.37}, {"member": "1.5 Å into the amorphous HfO₂ from interface 2, the first interface of SiO₂ with HfO₂ (at O242, which was bonded to three Hf)", "HSE06": 0.22, "HISS": 0.32, "TASK": 0.06, "r²SCAN": -0.06}, {"member": "2.9 Å into the amorphous HfO₂ from interface 2, the first interface of SiO₂ with HfO₂ (at O256, which was bonded to four Hf)", "note": "In HSE06 these two charges are never the lowest together. In HSE06's charge +2 every held start rebonded, so that the defect left the site at which it was made, or spread into the glass. A level to a charge that stayed includes that rearrangement, which needn't be undone when the carrier returns. In r²SCAN charge +1 lies 1.18 eV lower, by its relaxation alone, once the defect has moved to a site nearby, which isn't counted here. In r²SCAN charge 0 lies 1.01 eV lower, by its relaxation alone, once the defect has moved to a site nearby, which isn't counted here."}, {"member": "3.5 Å into the amorphous HfO₂ from interface 2, the first interface of SiO₂ with HfO₂ (at O270, which was bonded to three Hf)", "note": "In HSE06's charge +2 and +1 every held start rebonded, so that the defect left the site at which it was made, or spread into the glass. A level to a charge that stayed includes that rearrangement, which needn't be undone when the carrier returns. In r²SCAN charge 0 lies 0.82 eV lower, by its relaxation alone, once the defect has moved to a site nearby, which isn't counted here.", "HSE06": 1.43, "TASK": 1.3, "r²SCAN": 1.18}, {"member": "4.8 Å into the amorphous HfO₂ from interface 2, the first interface of SiO₂ with HfO₂ (at O183, which was bonded to three Hf)", "note": "In charge +1 the atoms ended in different forms in HSE06 and r²SCAN, so part of their difference is one of structure. In HSE06's charge +2 the atoms that have moved or rebonded reach nearly or right across the cell, so that form may need its own periodic images. ", "HSE06": 0.93, "HISS": 1.03, "TASK": 1.11, "r²SCAN": 0.88}]}, {"quantity": "the level +2/0, in eV over the valence edge of Si", "methods_and_checks": ["Plane-wave PAW DFT, with waves that fade out about a cutoff of 510 eV and end at 561, the one k-point (¼, ¼, ¼) and 0.01 eV of Gaussian smearing. The meta-GGA r²SCAN and the screened hybrid HSE06 each relaxed all the atoms, at a fixed lattice. Each cell is a periodic stack of 200 to 350 atoms or so, and a charge's images are corrected for in a model of layered dielectrics. Each charge has the lowest form that a search found near that site with the charge kept at the defect. Where a level lies outside the stack's gap, one of its charges is only metastable, and may lie several eV over a form that gives its carrier to the bands. A layer's band edges are calculated apart, in the same functional on a k-mesh, and lined up by the potential at its inner atoms. They are the bulk material's, and lack a thin layer's confinement, though a monolayer's are those of the lone sheet. A crystal's have r²SCAN's shift from spin–orbit coupling, which nothing else has, and a glass's lie in the tails of its bands. Against 10 measured levels of dangling bonds at Si and SiC under SiO₂, HSE06 was 0.58 eV off on average (28% of the gap). That failed our check, as it did no better between like cases than predicting no change. On Si its +1/0 levels were on average 0.31 eV too low (28%), and its 0/−1 levels 0.13 eV too high (12%). On SiC those of a C adatom over a second-layer C, which may not be the measured centre, were 2.01 eV too high (62%). Against 46 measured levels of main-group defects in bulk crystals, placed in the middle of such stacks' channels, HSE06 gave a value for 43, and was 0.13 eV off on average (7% of the gap). That missed our marks, but beat predicting no change between like cases. Against 24 measured levels of transition metals placed likewise, HSE06 was 0.18 eV off on average (13% of the gap). That passed our check. Against 9 measured levels in insulators, which are less surely assigned, HSE06 gave a value for 7, and was 0.54 eV off on average (8% of the insulator's calculated gap), mostly too low. That missed our marks, but beat predicting no change between like cases. Against 36 measured valence offsets at insulators, HSE06 was 0.73 eV off on average (36% of their size), mostly too low. That missed our marks, but beat predicting no change between like cases. HSE06's isotropic hyperfine couplings were a median of 22% from 9 measured ones. That missed our marks, but beat predicting no change between like cases. No vacancy was annealed. An ionic glass can close up around an ionised one, so charge +2 may reach lower forms, which would raise its levels. In two bulk cells of amorphous IGZO, anneals gained 0.5 to 0.9 eV, though much of that may have been the glass's own ageing."], "members": [{"member": "2.5 Å into the amorphous SiO₂ from interface 1, the upper (110) face of Si under SiO₂ (at O189, which was bonded to two Si)", "note": "A cell of twice the area moves HSE06's energy of charge +2 by +0.63 eV, so the values aren't converged to better than that. In a cell of twice the area, charge +1 relaxed to other bonds, which is part of its change there.", "HSE06": -0.33, "HISS": -0.13, "TASK": -0.74, "r²SCAN": -0.59}, {"member": "1.6 Å into the amorphous SiO₂ from interface 2, the first interface of SiO₂ with HfO₂ (at O164, which was bonded to two Si)", "note": "A cell of twice the area moves HSE06's energy of charge +2 by -0.17 eV and +1 by -0.38 eV, so the values aren't converged to better than that. In a cell of twice the area, charge +2 relaxed to other bonds, which is part of its change there.", "HSE06": -0.93, "HISS": -0.8, "TASK": -1.39, "r²SCAN": -1.13}, {"member": "1.0 Å into the amorphous SiO₂ from interface 2, the first interface of SiO₂ with HfO₂ (at O122, which was bonded to two Hf and one Si)", "note": "In HSE06 these atoms have left their sites in the clean stack, by up to 1.7 Å: in charge +2, Si206. The energies and levels of such a charge include that rearrangement.", "HSE06": -0.03, "HISS": 0.15, "TASK": -0.21, "r²SCAN": -0.31}, {"member": "0.6 Å into the amorphous SiO₂ from interface 2, the first interface of SiO₂ with HfO₂ (at O286, which was bonded to two Hf and one Si)", "note": "In a cell of twice the area, charge +2 and +1 relaxed to other bonds, which is part of its change there.", "HSE06": 0.96, "HISS": 1.22, "TASK": 0.67, "r²SCAN": 0.68}, {"member": "0.3 Å into the amorphous SiO₂ from interface 2, the first interface of SiO₂ with HfO₂ (at O284, which was bonded to one Hf and one Si)", "note": "In HSE06 these atoms have left their sites in the clean stack, by up to 1.7 Å: in charge +2 and +1, O177. The energies and levels of such a charge include that rearrangement. A cell of twice the area moves HSE06's energy of charge +2 by +0.25 eV, so the values aren't converged to better than that.", "HSE06": 1.18, "HISS": 1.39, "TASK": 0.99, "r²SCAN": 0.86}, {"member": "0.9 Å into the amorphous HfO₂ from interface 2, the first interface of SiO₂ with HfO₂ (at O219, which was bonded to three Hf)", "HSE06": 0.68, "HISS": 0.83, "TASK": 0.58, "r²SCAN": 0.4}, {"member": "2.9 Å into the amorphous HfO₂ from interface 2, the first interface of SiO₂ with HfO₂ (at O256, which was bonded to four Hf)", "note": "In HSE06's charge +2 every held start rebonded, so that the defect left the site at which it was made, or spread into the glass. A level to a charge that stayed includes that rearrangement, which needn't be undone when the carrier returns. In r²SCAN charge +1 lies 1.18 eV lower, by its relaxation alone, once the defect has moved to a site nearby, which isn't counted here. In r²SCAN charge 0 lies 1.01 eV lower, by its relaxation alone, once the defect has moved to a site nearby, which isn't counted here.", "HSE06": 2.03, "HISS": 2.3, "TASK": 1.94, "r²SCAN": 1.73}], "agreement": {"margin": 0.05, "HISS against HSE06": {"on_each_member's_sign": {"agree": 6, "disagree": 0, "too_close_to_tell": 1}, "on_each_pair's_order": {"agree": 21, "disagree": 0}, "mean_difference": 0.2, "mean_absolute_difference_as_percent_of_the_mean_size": 22.8, "mean_absolute_difference_in_changes_between_members_as_percent_of_their_mean_size": 5.2}, "TASK against HSE06": {"on_each_member's_sign": {"agree": 6, "disagree": 0, "too_close_to_tell": 1}, "on_each_pair's_order": {"agree": 21, "disagree": 0}, "mean_difference": -0.246, "mean_absolute_difference_as_percent_of_the_mean_size": 28.0, "mean_absolute_difference_in_changes_between_members_as_percent_of_their_mean_size": 14.3}, "r²SCAN against HSE06": {"on_each_member's_sign": {"agree": 6, "disagree": 0, "too_close_to_tell": 1}, "on_each_pair's_order": {"agree": 21, "disagree": 0}, "mean_difference": -0.274, "mean_absolute_difference_as_percent_of_the_mean_size": 31.3, "mean_absolute_difference_in_changes_between_members_as_percent_of_their_mean_size": 3.4}}}, {"quantity": "the level +1/0, in eV over the valence edge of Si", "methods_and_checks": ["Plane-wave PAW DFT, with waves that fade out about a cutoff of 510 eV and end at 561, the one k-point (¼, ¼, ¼) and 0.01 eV of Gaussian smearing. The meta-GGA r²SCAN and the screened hybrid HSE06 each relaxed all the atoms, at a fixed lattice. Each cell is a periodic stack of 200 to 350 atoms or so, and a charge's images are corrected for in a model of layered dielectrics. Each charge has the lowest form that a search found near that site with the charge kept at the defect. Where a level lies outside the stack's gap, one of its charges is only metastable, and may lie several eV over a form that gives its carrier to the bands. A layer's band edges are calculated apart, in the same functional on a k-mesh, and lined up by the potential at its inner atoms. They are the bulk material's, and lack a thin layer's confinement, though a monolayer's are those of the lone sheet. A crystal's have r²SCAN's shift from spin–orbit coupling, which nothing else has, and a glass's lie in the tails of its bands. Against 10 measured levels of dangling bonds at Si and SiC under SiO₂, HSE06 was 0.58 eV off on average (28% of the gap). That failed our check, as it did no better between like cases than predicting no change. On Si its +1/0 levels were on average 0.31 eV too low (28%), and its 0/−1 levels 0.13 eV too high (12%). On SiC those of a C adatom over a second-layer C, which may not be the measured centre, were 2.01 eV too high (62%). Against 46 measured levels of main-group defects in bulk crystals, placed in the middle of such stacks' channels, HSE06 gave a value for 43, and was 0.13 eV off on average (7% of the gap). That missed our marks, but beat predicting no change between like cases. Against 24 measured levels of transition metals placed likewise, HSE06 was 0.18 eV off on average (13% of the gap). That passed our check. Against 9 measured levels in insulators, which are less surely assigned, HSE06 gave a value for 7, and was 0.54 eV off on average (8% of the insulator's calculated gap), mostly too low. That missed our marks, but beat predicting no change between like cases. Against 36 measured valence offsets at insulators, HSE06 was 0.73 eV off on average (36% of their size), mostly too low. That missed our marks, but beat predicting no change between like cases. HSE06's isotropic hyperfine couplings were a median of 22% from 9 measured ones. That missed our marks, but beat predicting no change between like cases. No vacancy was annealed. An ionic glass can close up around an ionised one, so charge +2 may reach lower forms, which would raise its levels. In two bulk cells of amorphous IGZO, anneals gained 0.5 to 0.9 eV, though much of that may have been the glass's own ageing."], "members": [{"member": "2.5 Å into the amorphous SiO₂ from interface 1, the upper (110) face of Si under SiO₂ (at O189, which was bonded to two Si)", "note": "In HSE06 these two charges are never the lowest together. A cell of twice the area moves HSE06's energy of charge +2 by +0.63 eV, so the values aren't converged to better than that. In a cell of twice the area, charge +1 relaxed to other bonds, which is part of its change there.", "HSE06": -1.98, "HISS": -1.84, "TASK": -2.32}, {"member": "2.2 Å into the amorphous SiO₂ from interface 2, the first interface of SiO₂ with HfO₂ (at O163, which was bonded to one Hf and one Si)", "HSE06": -0.61, "HISS": -0.44, "TASK": -0.76, "r²SCAN": -0.82}, {"member": "1.6 Å into the amorphous SiO₂ from interface 2, the first interface of SiO₂ with HfO₂ (at O164, which was bonded to two Si)", "note": "In HSE06 these two charges are never the lowest together. A cell of twice the area moves HSE06's energy of charge +2 by -0.17 eV and +1 by -0.38 eV, so the values aren't converged to better than that. In a cell of twice the area, charge +2 relaxed to other bonds, which is part of its change there.", "HSE06": -2.36, "HISS": -2.22, "TASK": -2.76, "r²SCAN": -2.43}, {"member": "1.0 Å into the amorphous SiO₂ from interface 2, the first interface of SiO₂ with HfO₂ (at O122, which was bonded to two Hf and one Si)", "note": "In HSE06 these two charges are never the lowest together. In HSE06 these atoms have left their sites in the clean stack, by up to 1.7 Å: in charge +2, Si206. The energies and levels of such a charge include that rearrangement.", "HSE06": -0.36, "HISS": -0.12, "TASK": -0.7}, {"member": "0.6 Å into the amorphous SiO₂ from interface 2, the first interface of SiO₂ with HfO₂ (at O286, which was bonded to two Hf and one Si)", "note": "In HSE06 these two charges are never the lowest together. In a cell of twice the area, charge +2 and +1 relaxed to other bonds, which is part of its change there."}, {"member": "0.3 Å into the amorphous SiO₂ from interface 2, the first interface of SiO₂ with HfO₂ (at O284, which was bonded to one Hf and one Si)", "note": "In HSE06 these two charges are never the lowest together. In HSE06 these atoms have left their sites in the clean stack, by up to 1.7 Å: in charge +2 and +1, O177. The energies and levels of such a charge include that rearrangement. A cell of twice the area moves HSE06's energy of charge +2 by +0.25 eV, so the values aren't converged to better than that.", "HSE06": 0.44, "TASK": 0.04, "r²SCAN": 0.1}, {"member": "0.1 Å into the amorphous HfO₂ from interface 2, the first interface of SiO₂ with HfO₂ (at O202, which was bonded to two Hf and one Si)", "note": "In r²SCAN charge +2 lies 2.34 eV lower, by its relaxation alone, once the defect has moved to a site nearby, which isn't counted here.", "HSE06": 0.78}, {"member": "0.9 Å into the amorphous HfO₂ from interface 2, the first interface of SiO₂ with HfO₂ (at O219, which was bonded to three Hf)", "note": "In HSE06 these two charges are never the lowest together.", "HSE06": 0.66, "HISS": 0.85, "TASK": 0.56, "r²SCAN": 0.44}, {"member": "1.5 Å into the amorphous HfO₂ from interface 2, the first interface of SiO₂ with HfO₂ (at O242, which was bonded to three Hf)", "HSE06": 0.8, "HISS": 0.96, "TASK": 0.69, "r²SCAN": 0.56}, {"member": "2.9 Å into the amorphous HfO₂ from interface 2, the first interface of SiO₂ with HfO₂ (at O256, which was bonded to four Hf)", "note": "In HSE06 these two charges are never the lowest together. In HSE06's charge +2 every held start rebonded, so that the defect left the site at which it was made, or spread into the glass. A level to a charge that stayed includes that rearrangement, which needn't be undone when the carrier returns. In r²SCAN charge +1 lies 1.18 eV lower, by its relaxation alone, once the defect has moved to a site nearby, which isn't counted here. In r²SCAN charge 0 lies 1.01 eV lower, by its relaxation alone, once the defect has moved to a site nearby, which isn't counted here.", "HSE06": 1.2, "HISS": 1.45, "TASK": 0.97}, {"member": "3.5 Å into the amorphous HfO₂ from interface 2, the first interface of SiO₂ with HfO₂ (at O270, which was bonded to three Hf)", "note": "In HSE06's charge +2 and +1 every held start rebonded, so that the defect left the site at which it was made, or spread into the glass. A level to a charge that stayed includes that rearrangement, which needn't be undone when the carrier returns. In r²SCAN charge 0 lies 0.82 eV lower, by its relaxation alone, once the defect has moved to a site nearby, which isn't counted here."}, {"member": "4.8 Å into the amorphous HfO₂ from interface 2, the first interface of SiO₂ with HfO₂ (at O183, which was bonded to three Hf)", "note": "In charge +1 the atoms ended in different forms in HSE06 and r²SCAN, so part of their difference is one of structure. In HSE06's charge +2 the atoms that have moved or rebonded reach nearly or right across the cell, so that form may need its own periodic images. ", "HSE06": 1.25, "HISS": 1.45, "TASK": 1.21, "r²SCAN": 1.06}]}, {"quantity": "the formation energy of charge +2, in eV, with atoms exchanged with their elements and the Fermi level at the valence edge of Si", "methods_and_checks": ["Plane-wave PAW DFT, with waves that fade out about a cutoff of 510 eV and end at 561, the one k-point (¼, ¼, ¼) and 0.01 eV of Gaussian smearing. The meta-GGA r²SCAN and the screened hybrid HSE06 each relaxed all the atoms, at a fixed lattice. Each cell is a periodic stack of 200 to 350 atoms or so, and a charge's images are corrected for in a model of layered dielectrics. Each charge has the lowest form that a search found near that site with the charge kept at the defect. Where a level lies outside the stack's gap, one of its charges is only metastable, and may lie several eV over a form that gives its carrier to the bands. A layer's band edges are calculated apart, in the same functional on a k-mesh, and lined up by the potential at its inner atoms. They are the bulk material's, and lack a thin layer's confinement, though a monolayer's are those of the lone sheet. A crystal's have r²SCAN's shift from spin–orbit coupling, which nothing else has, and a glass's lie in the tails of its bands. Against 10 measured levels of dangling bonds at Si and SiC under SiO₂, HSE06 was 0.58 eV off on average (28% of the gap). That failed our check, as it did no better between like cases than predicting no change. On Si its +1/0 levels were on average 0.31 eV too low (28%), and its 0/−1 levels 0.13 eV too high (12%). On SiC those of a C adatom over a second-layer C, which may not be the measured centre, were 2.01 eV too high (62%). Against 46 measured levels of main-group defects in bulk crystals, placed in the middle of such stacks' channels, HSE06 gave a value for 43, and was 0.13 eV off on average (7% of the gap). That missed our marks, but beat predicting no change between like cases. Against 24 measured levels of transition metals placed likewise, HSE06 was 0.18 eV off on average (13% of the gap). That passed our check. Against 9 measured levels in insulators, which are less surely assigned, HSE06 gave a value for 7, and was 0.54 eV off on average (8% of the insulator's calculated gap), mostly too low. That missed our marks, but beat predicting no change between like cases. Against 36 measured valence offsets at insulators, HSE06 was 0.73 eV off on average (36% of their size), mostly too low. That missed our marks, but beat predicting no change between like cases. HSE06's isotropic hyperfine couplings were a median of 22% from 9 measured ones. That missed our marks, but beat predicting no change between like cases. No vacancy was annealed. An ionic glass can close up around an ionised one, so charge +2 may reach lower forms, which would raise its levels. In two bulk cells of amorphous IGZO, anneals gained 0.5 to 0.9 eV, though much of that may have been the glass's own ageing."], "members": [{"member": "2.5 Å into the amorphous SiO₂ from interface 1, the upper (110) face of Si under SiO₂ (at O189, which was bonded to two Si)", "note": "A cell of twice the area moves HSE06's energy of charge +2 by +0.63 eV, so the values aren't converged to better than that. In a cell of twice the area, charge +1 relaxed to other bonds, which is part of its change there.", "HSE06": 4.95, "HISS": 4.91, "r²SCAN": 5.69}, {"member": "2.2 Å into the amorphous SiO₂ from interface 2, the first interface of SiO₂ with HfO₂ (at O163, which was bonded to one Hf and one Si)", "HSE06": 7.6, "HISS": 7.83, "r²SCAN": 8.27}, {"member": "1.6 Å into the amorphous SiO₂ from interface 2, the first interface of SiO₂ with HfO₂ (at O164, which was bonded to two Si)", "note": "A cell of twice the area moves HSE06's energy of charge +2 by -0.17 eV and +1 by -0.38 eV, so the values aren't converged to better than that. In a cell of twice the area, charge +2 relaxed to other bonds, which is part of its change there.", "HSE06": 6.7, "HISS": 6.84, "r²SCAN": 7.3}, {"member": "1.0 Å into the amorphous SiO₂ from interface 2, the first interface of SiO₂ with HfO₂ (at O122, which was bonded to two Hf and one Si)", "note": "In HSE06 these atoms have left their sites in the clean stack, by up to 1.7 Å: in charge +2, Si206. The energies and levels of such a charge include that rearrangement.", "HSE06": 5.36, "HISS": 5.4, "r²SCAN": 6.12}, {"member": "0.6 Å into the amorphous SiO₂ from interface 2, the first interface of SiO₂ with HfO₂ (at O286, which was bonded to two Hf and one Si)", "note": "In a cell of twice the area, charge +2 and +1 relaxed to other bonds, which is part of its change there.", "HSE06": 3.9, "HISS": 3.79, "r²SCAN": 4.69}, {"member": "0.3 Å into the amorphous SiO₂ from interface 2, the first interface of SiO₂ with HfO₂ (at O284, which was bonded to one Hf and one Si)", "note": "In HSE06 these atoms have left their sites in the clean stack, by up to 1.7 Å: in charge +2 and +1, O177. The energies and levels of such a charge include that rearrangement. A cell of twice the area moves HSE06's energy of charge +2 by +0.25 eV, so the values aren't converged to better than that.", "HSE06": 3.04, "HISS": 3.01, "r²SCAN": 3.89}, {"member": "0.1 Å into the amorphous HfO₂ from interface 2, the first interface of SiO₂ with HfO₂ (at O202, which was bonded to two Hf and one Si)", "note": "In r²SCAN charge +2 lies 2.34 eV lower, by its relaxation alone, once the defect has moved to a site nearby, which isn't counted here.", "HSE06": 5.03, "HISS": 5.07, "r²SCAN": 5.87}, {"member": "0.9 Å into the amorphous HfO₂ from interface 2, the first interface of SiO₂ with HfO₂ (at O219, which was bonded to three Hf)", "HSE06": 5.02, "HISS": 5.13, "r²SCAN": 5.83}, {"member": "1.5 Å into the amorphous HfO₂ from interface 2, the first interface of SiO₂ with HfO₂ (at O242, which was bonded to three Hf)", "HSE06": 4.89, "HISS": 4.99, "r²SCAN": 5.65}, {"member": "2.9 Å into the amorphous HfO₂ from interface 2, the first interface of SiO₂ with HfO₂ (at O256, which was bonded to four Hf)", "note": "In HSE06's charge +2 every held start rebonded, so that the defect left the site at which it was made, or spread into the glass. A level to a charge that stayed includes that rearrangement, which needn't be undone when the carrier returns. In r²SCAN charge +1 lies 1.18 eV lower, by its relaxation alone, once the defect has moved to a site nearby, which isn't counted here. In r²SCAN charge 0 lies 1.01 eV lower, by its relaxation alone, once the defect has moved to a site nearby, which isn't counted here.", "HSE06": 2.27, "HISS": 2.15, "r²SCAN": 3.17}, {"member": "3.5 Å into the amorphous HfO₂ from interface 2, the first interface of SiO₂ with HfO₂ (at O270, which was bonded to three Hf)", "note": "In HSE06's charge +2 and +1 every held start rebonded, so that the defect left the site at which it was made, or spread into the glass. A level to a charge that stayed includes that rearrangement, which needn't be undone when the carrier returns. In r²SCAN charge 0 lies 0.82 eV lower, by its relaxation alone, once the defect has moved to a site nearby, which isn't counted here.", "HSE06": 3.08, "HISS": 3.06, "r²SCAN": 3.88}, {"member": "4.8 Å into the amorphous HfO₂ from interface 2, the first interface of SiO₂ with HfO₂ (at O183, which was bonded to three Hf)", "note": "In charge +1 the atoms ended in different forms in HSE06 and r²SCAN, so part of their difference is one of structure. In HSE06's charge +2 the atoms that have moved or rebonded reach nearly or right across the cell, so that form may need its own periodic images. ", "HSE06": 4.29, "HISS": 4.38, "r²SCAN": 4.87}], "agreement": {"margin": 0.05, "all methods": {"on_each_member's_sign": {"agree": 12, "disagree": 0}, "on_each_pair's_order": {"agree": 63, "disagree": 1, "too_close_to_tell": 2}}, "HISS against HSE06": {"on_each_member's_sign": {"agree": 12, "disagree": 0}, "on_each_pair's_order": {"agree": 63, "disagree": 1, "too_close_to_tell": 2}, "mean_difference": 0.0358, "mean_absolute_difference_as_percent_of_the_mean_size": 1.9, "mean_absolute_difference_in_changes_between_members_as_percent_of_their_mean_size": 7.0}, "r²SCAN against HSE06": {"on_each_member's_sign": {"agree": 12, "disagree": 0}, "on_each_pair's_order": {"agree": 63, "disagree": 0, "too_close_to_tell": 3}, "mean_difference": 0.758, "mean_absolute_difference_as_percent_of_the_mean_size": 16.2, "mean_absolute_difference_in_changes_between_members_as_percent_of_their_mean_size": 6.5}}}, {"quantity": "the formation energy of charge +1, in eV, with atoms exchanged with their elements and the Fermi level at the valence edge of Si", "methods_and_checks": ["Plane-wave PAW DFT, with waves that fade out about a cutoff of 510 eV and end at 561, the one k-point (¼, ¼, ¼) and 0.01 eV of Gaussian smearing. The meta-GGA r²SCAN and the screened hybrid HSE06 each relaxed all the atoms, at a fixed lattice. Each cell is a periodic stack of 200 to 350 atoms or so, and a charge's images are corrected for in a model of layered dielectrics. Each charge has the lowest form that a search found near that site with the charge kept at the defect. Where a level lies outside the stack's gap, one of its charges is only metastable, and may lie several eV over a form that gives its carrier to the bands. A layer's band edges are calculated apart, in the same functional on a k-mesh, and lined up by the potential at its inner atoms. They are the bulk material's, and lack a thin layer's confinement, though a monolayer's are those of the lone sheet. A crystal's have r²SCAN's shift from spin–orbit coupling, which nothing else has, and a glass's lie in the tails of its bands. Against 10 measured levels of dangling bonds at Si and SiC under SiO₂, HSE06 was 0.58 eV off on average (28% of the gap). That failed our check, as it did no better between like cases than predicting no change. On Si its +1/0 levels were on average 0.31 eV too low (28%), and its 0/−1 levels 0.13 eV too high (12%). On SiC those of a C adatom over a second-layer C, which may not be the measured centre, were 2.01 eV too high (62%). Against 46 measured levels of main-group defects in bulk crystals, placed in the middle of such stacks' channels, HSE06 gave a value for 43, and was 0.13 eV off on average (7% of the gap). That missed our marks, but beat predicting no change between like cases. Against 24 measured levels of transition metals placed likewise, HSE06 was 0.18 eV off on average (13% of the gap). That passed our check. Against 9 measured levels in insulators, which are less surely assigned, HSE06 gave a value for 7, and was 0.54 eV off on average (8% of the insulator's calculated gap), mostly too low. That missed our marks, but beat predicting no change between like cases. Against 36 measured valence offsets at insulators, HSE06 was 0.73 eV off on average (36% of their size), mostly too low. That missed our marks, but beat predicting no change between like cases. HSE06's isotropic hyperfine couplings were a median of 22% from 9 measured ones. That missed our marks, but beat predicting no change between like cases. No vacancy was annealed. An ionic glass can close up around an ionised one, so charge +2 may reach lower forms, which would raise its levels. In two bulk cells of amorphous IGZO, anneals gained 0.5 to 0.9 eV, though much of that may have been the glass's own ageing."], "members": [{"member": "2.5 Å into the amorphous SiO₂ from interface 1, the upper (110) face of Si under SiO₂ (at O189, which was bonded to two Si)", "note": "A cell of twice the area moves HSE06's energy of charge +2 by +0.63 eV, so the values aren't converged to better than that. In a cell of twice the area, charge +1 relaxed to other bonds, which is part of its change there.", "HSE06": 6.28, "HISS": 6.48, "r²SCAN": 6.69}, {"member": "2.2 Å into the amorphous SiO₂ from interface 2, the first interface of SiO₂ with HfO₂ (at O163, which was bonded to one Hf and one Si)", "HSE06": 6.64, "HISS": 6.87, "r²SCAN": 7.02}, {"member": "1.6 Å into the amorphous SiO₂ from interface 2, the first interface of SiO₂ with HfO₂ (at O164, which was bonded to two Si)", "note": "A cell of twice the area moves HSE06's energy of charge +2 by -0.17 eV and +1 by -0.38 eV, so the values aren't converged to better than that. In a cell of twice the area, charge +2 relaxed to other bonds, which is part of its change there.", "HSE06": 7.2, "HISS": 7.45, "r²SCAN": 7.46}, {"member": "1.0 Å into the amorphous SiO₂ from interface 2, the first interface of SiO₂ with HfO₂ (at O122, which was bonded to two Hf and one Si)", "note": "In HSE06 these atoms have left their sites in the clean stack, by up to 1.7 Å: in charge +2, Si206. The energies and levels of such a charge include that rearrangement.", "HSE06": 5.67, "HISS": 5.82, "r²SCAN": 6.05}, {"member": "0.6 Å into the amorphous SiO₂ from interface 2, the first interface of SiO₂ with HfO₂ (at O286, which was bonded to two Hf and one Si)", "note": "In a cell of twice the area, charge +2 and +1 relaxed to other bonds, which is part of its change there."}, {"member": "0.3 Å into the amorphous SiO₂ from interface 2, the first interface of SiO₂ with HfO₂ (at O284, which was bonded to one Hf and one Si)", "note": "In HSE06 these atoms have left their sites in the clean stack, by up to 1.7 Å: in charge +2 and +1, O177. The energies and levels of such a charge include that rearrangement. A cell of twice the area moves HSE06's energy of charge +2 by +0.25 eV, so the values aren't converged to better than that.", "HSE06": 4.95, "HISS": 5.08, "r²SCAN": 5.51}, {"member": "0.1 Å into the amorphous HfO₂ from interface 2, the first interface of SiO₂ with HfO₂ (at O202, which was bonded to two Hf and one Si)", "note": "In r²SCAN charge +2 lies 2.34 eV lower, by its relaxation alone, once the defect has moved to a site nearby, which isn't counted here.", "HSE06": 5.45, "HISS": 5.6, "r²SCAN": 5.89}, {"member": "0.9 Å into the amorphous HfO₂ from interface 2, the first interface of SiO₂ with HfO₂ (at O219, which was bonded to three Hf)", "HSE06": 5.72, "HISS": 5.95, "r²SCAN": 6.2}, {"member": "1.5 Å into the amorphous HfO₂ from interface 2, the first interface of SiO₂ with HfO₂ (at O242, which was bonded to three Hf)", "HSE06": 5.11, "HISS": 5.32, "r²SCAN": 5.59}, {"member": "2.9 Å into the amorphous HfO₂ from interface 2, the first interface of SiO₂ with HfO₂ (at O256, which was bonded to four Hf)", "note": "In HSE06's charge +2 every held start rebonded, so that the defect left the site at which it was made, or spread into the glass. A level to a charge that stayed includes that rearrangement, which needn't be undone when the carrier returns. In r²SCAN charge +1 lies 1.18 eV lower, by its relaxation alone, once the defect has moved to a site nearby, which isn't counted here. In r²SCAN charge 0 lies 1.01 eV lower, by its relaxation alone, once the defect has moved to a site nearby, which isn't counted here.", "HSE06": 5.14, "HISS": 5.31, "r²SCAN": 5.79}, {"member": "3.5 Å into the amorphous HfO₂ from interface 2, the first interface of SiO₂ with HfO₂ (at O270, which was bonded to three Hf)", "note": "In HSE06's charge +2 and +1 every held start rebonded, so that the defect left the site at which it was made, or spread into the glass. A level to a charge that stayed includes that rearrangement, which needn't be undone when the carrier returns. In r²SCAN charge 0 lies 0.82 eV lower, by its relaxation alone, once the defect has moved to a site nearby, which isn't counted here.", "HSE06": 4.5, "HISS": 4.65, "r²SCAN": 5.05}, {"member": "4.8 Å into the amorphous HfO₂ from interface 2, the first interface of SiO₂ with HfO₂ (at O183, which was bonded to three Hf)", "note": "In charge +1 the atoms ended in different forms in HSE06 and r²SCAN, so part of their difference is one of structure. In HSE06's charge +2 the atoms that have moved or rebonded reach nearly or right across the cell, so that form may need its own periodic images. ", "HSE06": 5.22, "HISS": 5.41, "r²SCAN": 5.75}]}, {"quantity": "the formation energy of charge 0, in eV, with atoms exchanged with their elements", "methods_and_checks": ["Plane-wave PAW DFT, with waves that fade out about a cutoff of 510 eV and end at 561, the one k-point (¼, ¼, ¼) and 0.01 eV of Gaussian smearing. The meta-GGA r²SCAN and the screened hybrid HSE06 each relaxed all the atoms, at a fixed lattice. Each cell is a periodic stack of 200 to 350 atoms or so, and a charge's images are corrected for in a model of layered dielectrics. Each charge has the lowest form that a search found near that site with the charge kept at the defect. Where a level lies outside the stack's gap, one of its charges is only metastable, and may lie several eV over a form that gives its carrier to the bands. A layer's band edges are calculated apart, in the same functional on a k-mesh, and lined up by the potential at its inner atoms. They are the bulk material's, and lack a thin layer's confinement, though a monolayer's are those of the lone sheet. A crystal's have r²SCAN's shift from spin–orbit coupling, which nothing else has, and a glass's lie in the tails of its bands. Against 10 measured levels of dangling bonds at Si and SiC under SiO₂, HSE06 was 0.58 eV off on average (28% of the gap). That failed our check, as it did no better between like cases than predicting no change. On Si its +1/0 levels were on average 0.31 eV too low (28%), and its 0/−1 levels 0.13 eV too high (12%). On SiC those of a C adatom over a second-layer C, which may not be the measured centre, were 2.01 eV too high (62%). Against 46 measured levels of main-group defects in bulk crystals, placed in the middle of such stacks' channels, HSE06 gave a value for 43, and was 0.13 eV off on average (7% of the gap). That missed our marks, but beat predicting no change between like cases. Against 24 measured levels of transition metals placed likewise, HSE06 was 0.18 eV off on average (13% of the gap). That passed our check. Against 9 measured levels in insulators, which are less surely assigned, HSE06 gave a value for 7, and was 0.54 eV off on average (8% of the insulator's calculated gap), mostly too low. That missed our marks, but beat predicting no change between like cases. Against 36 measured valence offsets at insulators, HSE06 was 0.73 eV off on average (36% of their size), mostly too low. That missed our marks, but beat predicting no change between like cases. HSE06's isotropic hyperfine couplings were a median of 22% from 9 measured ones. That missed our marks, but beat predicting no change between like cases. No vacancy was annealed. An ionic glass can close up around an ionised one, so charge +2 may reach lower forms, which would raise its levels. In two bulk cells of amorphous IGZO, anneals gained 0.5 to 0.9 eV, though much of that may have been the glass's own ageing."], "members": [{"member": "2.5 Å into the amorphous SiO₂ from interface 1, the upper (110) face of Si under SiO₂ (at O189, which was bonded to two Si)", "note": "A cell of twice the area moves HSE06's energy of charge +2 by +0.63 eV, so the values aren't converged to better than that. In a cell of twice the area, charge +1 relaxed to other bonds, which is part of its change there.", "HSE06": 4.3, "HISS": 4.64, "r²SCAN": 4.51}, {"member": "2.2 Å into the amorphous SiO₂ from interface 2, the first interface of SiO₂ with HfO₂ (at O163, which was bonded to one Hf and one Si)", "HSE06": 6.02, "HISS": 6.43, "r²SCAN": 6.2}, {"member": "1.6 Å into the amorphous SiO₂ from interface 2, the first interface of SiO₂ with HfO₂ (at O164, which was bonded to two Si)", "note": "A cell of twice the area moves HSE06's energy of charge +2 by -0.17 eV and +1 by -0.38 eV, so the values aren't converged to better than that. In a cell of twice the area, charge +2 relaxed to other bonds, which is part of its change there.", "HSE06": 4.85, "HISS": 5.23, "r²SCAN": 5.04}, {"member": "1.0 Å into the amorphous SiO₂ from interface 2, the first interface of SiO₂ with HfO₂ (at O122, which was bonded to two Hf and one Si)", "note": "In HSE06 these atoms have left their sites in the clean stack, by up to 1.7 Å: in charge +2, Si206. The energies and levels of such a charge include that rearrangement.", "HSE06": 5.3, "HISS": 5.7, "r²SCAN": 5.5}, {"member": "0.6 Å into the amorphous SiO₂ from interface 2, the first interface of SiO₂ with HfO₂ (at O286, which was bonded to two Hf and one Si)", "note": "In a cell of twice the area, charge +2 and +1 relaxed to other bonds, which is part of its change there.", "HSE06": 5.83, "HISS": 6.23, "r²SCAN": 6.05}, {"member": "0.3 Å into the amorphous SiO₂ from interface 2, the first interface of SiO₂ with HfO₂ (at O284, which was bonded to one Hf and one Si)", "note": "In HSE06 these atoms have left their sites in the clean stack, by up to 1.7 Å: in charge +2 and +1, O177. The energies and levels of such a charge include that rearrangement. A cell of twice the area moves HSE06's energy of charge +2 by +0.25 eV, so the values aren't converged to better than that.", "HISS": 5.79, "r²SCAN": 5.61}, {"member": "0.1 Å into the amorphous HfO₂ from interface 2, the first interface of SiO₂ with HfO₂ (at O202, which was bonded to two Hf and one Si)", "note": "In r²SCAN charge +2 lies 2.34 eV lower, by its relaxation alone, once the defect has moved to a site nearby, which isn't counted here.", "HSE06": 6.23, "HISS": 6.69, "r²SCAN": 6.44}, {"member": "0.9 Å into the amorphous HfO₂ from interface 2, the first interface of SiO₂ with HfO₂ (at O219, which was bonded to three Hf)", "HSE06": 6.38, "HISS": 6.8, "r²SCAN": 6.64}, {"member": "1.5 Å into the amorphous HfO₂ from interface 2, the first interface of SiO₂ with HfO₂ (at O242, which was bonded to three Hf)", "HSE06": 5.91, "HISS": 6.28, "r²SCAN": 6.15}, {"member": "2.9 Å into the amorphous HfO₂ from interface 2, the first interface of SiO₂ with HfO₂ (at O256, which was bonded to four Hf)", "note": "In HSE06's charge +2 every held start rebonded, so that the defect left the site at which it was made, or spread into the glass. A level to a charge that stayed includes that rearrangement, which needn't be undone when the carrier returns. In r²SCAN charge +1 lies 1.18 eV lower, by its relaxation alone, once the defect has moved to a site nearby, which isn't counted here. In r²SCAN charge 0 lies 1.01 eV lower, by its relaxation alone, once the defect has moved to a site nearby, which isn't counted here.", "HSE06": 6.33, "HISS": 6.75, "r²SCAN": 6.63}, {"member": "3.5 Å into the amorphous HfO₂ from interface 2, the first interface of SiO₂ with HfO₂ (at O270, which was bonded to three Hf)", "note": "In HSE06's charge +2 and +1 every held start rebonded, so that the defect left the site at which it was made, or spread into the glass. A level to a charge that stayed includes that rearrangement, which needn't be undone when the carrier returns. In r²SCAN charge 0 lies 0.82 eV lower, by its relaxation alone, once the defect has moved to a site nearby, which isn't counted here.", "HSE06": 6.5, "HISS": 6.84, "r²SCAN": 6.8}, {"member": "4.8 Å into the amorphous HfO₂ from interface 2, the first interface of SiO₂ with HfO₂ (at O183, which was bonded to three Hf)", "note": "In charge +1 the atoms ended in different forms in HSE06 and r²SCAN, so part of their difference is one of structure. In HSE06's charge +2 the atoms that have moved or rebonded reach nearly or right across the cell, so that form may need its own periodic images. ", "HSE06": 6.46, "HISS": 6.87, "r²SCAN": 6.81}]}]}